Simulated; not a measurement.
{"step": "CH3NCHCH* → CH3NCHC* + H*", "face": "CoSi(100)", "about": "Part of a network of reactions for the thermal atomic layer deposition of CoSi on itself. The slab was cut from the crystal at rev-vdW-DF2's lattice (a = 4.419 Å), and is 7.5 Å thick, with its lowest 50% of atoms held and Co and Si outermost. In rev-vdW-DF2 it had the lowest surface energy, by only 1 to 3%, of 29 endings of 6 low-index faces that aren't polar, each in its smallest cell, at chemical potentials midway between those of the film's equilibria with its two neighbouring solids. In rev-vdW-DF2's tests of this slab with Cl, CO and an adatom, a finer k-mesh than the energies' moved an energy of adsorption by up to 0.008 eV (0.5%), a wider cell (where the site was the same) by 0.005 eV (0.3%), and more held layers by 0.01 eV (0.7%), where the percentages are of those energies' mean size. The clean slab has no moment in rev-vdW-DF2, but r²SCAN+rVV10 has a magnetic state that is 20 meV an atom lower, which isn't used.", "method": "Plane-wave PAW DFT in our DFT code. rev-vdW-DF2 made the structures and vibrations, from starts that learned potentials proposed, and r²SCAN+rVV10, optB88-vdW and RPBE are single points on those structures. optB88-vdW is close kin to rev-vdW-DF2, so their agreement shows little, and RPBE has no dispersion, so it binds large fragments too weakly. A star marks what is adsorbed. Each fragment is alone in its cell on a clean face, where a film that grows is crowded and rough. Energies are electronic, with no zero-point energy unless they say so. The slab is Co48Si48, with its lowest 48 atoms held, in a cell of 1.17 nm² by 25 Å, with a dipole correction. Its k-mesh is 2×2 shifted for structures and 3×3 for energies, which are extrapolated from a Gaussian smearing of 0.2 eV. Each energy had a search for lower electronic states. rev-vdW-DF2's also tested for a magnet, and the other methods have spin only where it found one. Wavenumbers are with the slab held still, so by the reduced mass the stretch of a bond to one of its atoms is too low, by up to about half where that atom is much the lighter. Reactants and products are each at their lowest found, and apart, from runs that aren't among those timed here. Atoms count as bonded within 1.22 times the sum of their covalent radii plus 0.1 Å, and hollows of different stacking aren't told apart.", "search": "The learned potential PET-MAD began 18 scans and 40 guesses with the bonds half made, and refined the lowest, which it also tried at 24 other places. Another learned potential climbed from 32 copies of the lowest tops. DFT tried 3 of the lowest paths, and a lower one may exist. Moves between sites and conformers are taken to be faster than the step. One calculator jumped between all these structures, which is the likely cause of any warning on its trajectory's energy.", "known_errors": ["Against 15 barriers of small molecules on Ru, Rh, Ir and NiAl, derived from measurements (three are those of functionals that match molecular beams, one of them RPBE), the mean absolute error was 0.41 eV (46% of the mean size) in rev-vdW-DF2, 0.50 (55%) in r²SCAN+rVV10, 0.35 (39%) in optB88-vdW and 0.16 (18%) in RPBE. On average rev-vdW-DF2 put the 7 from the gas 0.56 eV (77%) too low, the 5 splittings on the surface 0.29 eV (31%) too low and the 3 recombinations 0.28 eV (22%) too high. In rev-vdW-DF2, 29 differences between them of over 0.2 eV (0.87 on average) were 58% off, and 86% had the right sign. So rev-vdW-DF2 missed our pass mark (0.2 eV and 25%, with differences under 50% off and 85% right in sign). RPBE met it. Trends between faces are barely tested. No measured case had a halogen, a precursor or a large ligand, or was on Mo or a silicide.", "A random 162 steps were searched again on PET-MAD alone, about three times as hard and from another seed. In rev-vdW-DF2 its top was over 0.1 eV lower (about 14% of a typical barrier) in 24, and that much higher in 11. Only 10 of the lower ones were converged saddles that lead to the products, and those were at most 0.5 eV lower.", "As a test of the program alone, VASP made r²SCAN+rVV10 single points on the same structures for 1099 steps of smaller fragments without spin. Its barriers differed from our DFT code's by a mean 0.004 eV (0.6% of their mean size), and by at most 0.03."], "outcome": "The top is a saddle that was converged on DFT's forces, with a negative curvature along its mode. DFT relaxations from its two sides gave the structures before and after it. Those could stop at 0.05 eV/Å, so either may be a shelf and no true minimum.", "top_above_the_reactants_eV": {"rev-vdW-DF2": 0.6, "r²SCAN+rVV10": 0.54, "optB88-vdW": 0.7, "RPBE": 0.79, "range": "0.25 eV, 38% of their mean size (0.16 eV without RPBE)"}, "reaction_energy_eV": {"rev-vdW-DF2": -0.07, "r²SCAN+rVV10": -0.17, "optB88-vdW": -0.01, "RPBE": 0.14, "range": "0.31 eV, of values near zero (0.16 eV without RPBE)", "signs": "differ, but only by RPBE's"}, "rates": {"about": "By transition-state theory, at kT/h over the highest in free energy of the top and the two sides, with no tunnelling, diffusion or count of equivalent paths. Where two fragments meet, a constant is per site, and is to be multiplied by both coverages. The adsorbate's atoms vibrate harmonically on a rigid slab, with imaginary modes and those under 50 cm⁻¹ raised to that, which understates the entropy of what is loosely bound.", "°C": [200, 300, 400], "forward": {"rev-vdW-DF2_zero_point_change_to_the_top_eV": -0.15, "rev-vdW-DF2_prefactor_over_the_top_at_300_°C_per_s": "1.1e+13", "log10_rate_constant_per_s": {"rev-vdW-DF2": [8.2, 9.1, 9.7], "r²SCAN+rVV10": [8.8, 9.6, 10.2], "optB88-vdW": [7.1, 8.2, 9.0], "RPBE": [6.2, 7.4, 8.3], "range": [2.6, 2.2, 1.9], "range_without_RPBE": [1.7, 1.4, 1.2]}}, "backward": {"rev-vdW-DF2_zero_point_change_to_the_top_eV": -0.04, "rev-vdW-DF2_prefactor_over_the_top_at_300_°C_per_s": "1.1e+13", "log10_rate_constant_per_s": {"rev-vdW-DF2": [6.3, 7.5, 8.4], "r²SCAN+rVV10": [5.7, 7.1, 8.0], "optB88-vdW": [5.8, 7.1, 8.1], "RPBE": [6.5, 7.7, 8.5], "range": [0.8, 0.6, 0.5], "range_without_RPBE": [0.6, 0.4, 0.4]}}}, "in_rev-vdW-DF2": {"apart": {"CH3NCHCH*": "C to 1 Co and 1 Si; N to 1 Co", "CH3NCHC*": "C to 2 Co and 2 Si; N to 1 Co", "H*": "H to 1 Co and 1 Si"}, "along_the_path": {"before": {"eV_against_the_top_on_the_structures_mesh": -0.52, "parting_C1–H2_Å": 1.14, "bonded": "C to 2 Co and 1 Si; N to 1 Co"}, "top": {"eV_against_the_top_on_the_structures_mesh": 0.0, "parting_C1–H2_Å": 1.77, "bonded": "C to 2 Co and 1 Si; H to 1 Co; N to 1 Co"}, "after": {"eV_against_the_top_on_the_structures_mesh": -0.06, "parting_C1–H2_Å": 2.26, "bonded": "C to 2 Co and 1 Si; H to 1 Co; N to 1 Co"}}, "at_the_top": {"bonds_to_the_slab_Å": {"C1–Si(s)": [1.83], "C1–Co(s)": [1.89, 2.08], "H2–Co(s)": [1.51], "N5–Co(s)": [1.97]}, "own_bonds_Å": {"C1–C3": 1.44, "C3–H4": 1.1, "C3–N5": 1.31, "N5–C6": 1.46, "C6–H7": 1.1, "C6–H8": 1.1, "C6–H9": 1.1}, "bader_charge_e": -1.16, "bader_charges_e": {"C1": -0.99, "H2": -0.1, "C3": 0.59, "H4": 0.05, "N5": -1.11, "C6": 0.34, "H7": 0.01, "H8": 0.03, "H9": 0.03}, "work_function_eV": {"clean": 4.79, "with_it": 4.25}, "d_band_centre_of_the_bonded_atoms_when_clean_eV": -1.15, "largest_move_of_a_slab_atom_Å": 0.3, "wavenumbers_cm-1": "590i 80 159 176 231 265 344 374 393 417 603 695 869 1011 1089 1107 1172 1303 1378 1415 1438 1490 1863 2918 2979 2987 2997", "structure_Å": "C1 0.00 0.00 0.94; H2 -1.09 1.26 1.53; C3 0.87 -0.37 2.02; H4 0.86 0.17 2.98; N5 1.67 -1.39 1.86; C6 2.56 -1.80 2.94; H7 2.38 -1.21 3.85; H8 3.61 -1.67 2.63; H9 2.41 -2.87 3.15; Co(s) 1.08 0.36 -0.81; Si(s) -0.46 -1.41 -0.13; Co(s) -1.30 1.05 0.05; Co(s) 1.79 -2.17 0.05"}}, "run_times": ["a search for a fragment's poses with the learned potential PET-MAD (105 atoms): 762 s on 16 vCPUs (AMD EPYC).", "a search for a step's saddles with the learned potential PET-MAD (105 atoms): 848 s on 16 vCPUs (AMD EPYC).", "rev-vdW-DF2 search for a saddle and its ends in our DFT code, with the learned potential PET-MAD choosing the steps, 2 runs (105 atoms): 731 to 804 s each on 16 vCPUs (AMD EPYC).", "rev-vdW-DF2 relaxation of a slab in our DFT code (96 atoms): 26 s on 16 vCPUs (AMD EPYC).", "rev-vdW-DF2 single point on a slab in our DFT code, with a search for lower electronic states, 3 runs (96 to 105 atoms): 18 to 769 s each on 16 vCPUs (AMD EPYC).", "r²SCAN+rVV10 single point on a slab in our DFT code, with a search for lower electronic states, 2 runs (96 to 105 atoms): 173 to 297 s each on 16 vCPUs (AMD EPYC).", "optB88-vdW single point on a slab in our DFT code, with a search for lower electronic states, 2 runs (96 to 105 atoms): 42 to 80 s each on 16 vCPUs (AMD EPYC).", "RPBE single point on a slab in our DFT code, with a search for lower electronic states, 2 runs (96 to 105 atoms): 36 to 44 s each on 16 vCPUs (AMD EPYC).", "searches for saddles and their ends with a learned potential, and not DFT (105 atoms): 14 s on one shared H100.", "rev-vdW-DF2 force constants of an adsorbate by finite differences in our DFT code, 2 runs (105 atoms): 562 to 901 s each on 16 vCPUs (AMD EPYC)."]}